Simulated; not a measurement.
{"film": "amorphous Si₂N₂O", "guest": "Hf", "charge": "0", "method": "Plane-wave PAW DFT in our DFT code, at Γ, in fixed periodic cells with one added atom of the guest. Many starts were proposed by a learned potential, and r²SCAN found every structure here, with a cutoff of 330 eV, coarse grids and a held total spin. Energies are single points at those structures, with a free spin and the program's search for lower electronic states, in r²SCAN, r²SCAN+rVV10 and PBEsol at 570 eV, and in HSE06 and DD-PBE0 at 510 eV. (The cutoffs are smooth, and the program's warnings quote their upper ends, 10% higher.) Another method may prefer another site, spin or path than r²SCAN's. DD-PBE0 is PBE0 with 1/ε∞ of exact exchange, here 0.3. A full shell with a wide gap was tested for a magnetic state only in r²SCAN. There is no spin–orbit coupling, and no thermal or zero-point term. A cell's highest filled and lowest empty Kohn–Sham levels are given where they lie at the guest, shifted for its images, which can put them outside the gap.", "cells": "The film is modelled by 6 periodic cells, with no surface, which were chosen from 32 for a low energy, a wide gap and few dangling bonds. First the learned potential PET-MAD-S 1.6 quenched 1 from the melt at a median rate of about 60 K/ps, with springs to keep hot anions from pairing; learned NEP potentials quenched 5 from the melt at a median rate of about 4 K/ps and a chosen density, with springs against gas molecules, and the learned PET-MAD-S 1.6 annealed those. r²SCAN, in an earlier build of our DFT code, then aged each by keeping whichever of over 100 local disturbances lowered it, and r²SCAN+rVV10 relaxed it to zero stress. This record uses 3 of them.", "check_against_measurements": "This film and charge haven't been checked. In the method's main check, which it missed, singly charged ions' barriers in SiO₂ and As₂Se₃ were about a quarter too low. Six looser comparisons were from 56% too low to 31% too high, and four disputed or doubtful measurements were missed by factors of 2 to 9.", "known_errors": "Cells' barriers scatter by a median 21% of their mean. A missed chain leaves a barrier too high, and a missed site too low. Searched twice as hard from another seed, 11 barriers under 2.8 eV moved by a mean of 7% (37% at worst). Higher ones are usually too high: 11 moved by a mean of 12% (39% at worst), mostly downwards. The RPA, at r²SCAN's structures, differed from 113 full shells' barriers by a mean of 4%, and VASP's r²SCAN from 14 barriers by 1%. In cells four times as large, 9 barriers at charge +1 moved by a mean of 1.4%, and 3 other saddles weren't found again. Real films have rarer and deeper traps, and other defects, than a few small cells do.", "film_alone": {"atoms_in_a_cell": {"N": 44, "O": 22, "Si": 44}, "density_g_per_cm3": 2.84, "r²SCAN_permittivity_at_Γ_as_a_median_of_three_cells": {"static": 6.3, "optical": 3.3}, "gap_at_Γ_eV": {"r²SCAN": 3.74, "r²SCAN+rVV10": 3.68, "PBEsol": 3.19, "HSE06": 4.68, "DD-PBE0": 5.89}, "flaws_summed_over_these_cells": {"O with 3 bonds": 1, "Si with 5 bonds": 1, "N with 4 bonds": 1, "N with 2 bonds": 1}}, "definitions": "A cell's barrier is the highest top on the lowest chain of hops found that takes the guest from its lowest site to a site at least 10 Å away, and counts from the lowest site. The search, in r²SCAN, pulled the guest from the low sites in many directions, ran elastic bands between some of them, converged the saddles that mattered, and relaxed to both sides of each. The other methods were run only at the first site and r²SCAN's one or two highest tops, so they can miss their own highest. It's that atom's own barrier, with no field and no other defect. The charge is the whole cell's, and the barrier has no correction for its images. The film's strain energy is that of its atoms as they stand, with the guest taken away, over the untouched film. Its lasting change compares the last site with the first, each emptied and relaxed. Two of the film's atoms count as bonded up to 0.33 Å over their covalent radii's sum, unless both are Si, Ge, B or P and they share two or more N, O or C neighbours. A bond is listed as broken or made only if their distance also changes by over 0.5 Å, and a metal's contacts with metals, Si or Ge aren't listed.", "this_charge's_mean_energy_over_the_stablest_at_mid-gap_eV": {"r²SCAN": 0.0, "HSE06": 0.0}, "mean_barrier_eV": {"r²SCAN": 5.54, "r²SCAN+rVV10": 5.45, "PBEsol": 4.84, "HSE06": 5.64, "DD-PBE0": 5.82}, "methods_spread_percent_of_r²SCAN's": 18, "methods_agree_on_the_cells'_order": true, "rates": {"about": "log₁₀ of the rate a second of such a move, from each method's mean barrier, with an assumed prefactor of 10¹³ a second, no field, and the film and the charge unchanged. An error of 0.2 eV is 1.5 powers of ten at 400 °C.", "100 °C": {"r²SCAN": -61.8, "r²SCAN+rVV10": -60.6, "PBEsol": -52.4, "HSE06": -63.2, "DD-PBE0": -65.6, "r²SCAN's_slowest_and_fastest_cells": [-80.9, -47.4]}, "400 °C": {"r²SCAN": -28.5, "r²SCAN+rVV10": -27.8, "PBEsol": -23.2, "HSE06": -29.2, "DD-PBE0": -30.6, "r²SCAN's_slowest_and_fastest_cells": [-39.1, -20.5]}}, "by_cell": {"cell 1": {"search": "9 paths that a learned potential proposed, 682 pulls (284 of them drawing together atoms of the film that had lost a bond) and 24 bands met 322 sites and 69 converged saddles, in 28,765 force calls, of which the last 7,223 gained little or nothing.", "barrier_eV": {"r²SCAN": 4.47, "r²SCAN+rVV10": 4.33, "PBEsol": 3.92, "HSE06": 4.71, "DD-PBE0": 4.9}, "r²SCAN": {"lowest_site": {"film's_bonds_changed": {"broken": {"Si–N": 3, "Si–O": 1}, "made": {"Si–Si": 2}}, "neighbours_Å": "O 1.97, N 2.10, N 2.13, N 2.16, N 2.43, N 2.67, N 2.78", "cell's_moment_μB": 0, "film's_strain_energy_eV": 12.05, "atoms_within_3.6_Å_of_the_guest_xyz": "O -0.62 0.60 1.77; N -1.75 -0.49 -1.07; N -0.49 1.63 -1.28; N -0.61 -1.96 0.67; N 1.49 -0.92 1.69; N 2.48 -0.57 -0.81; Si -1.79 -2.05 -0.47; N 1.88 2.05 -0.02; Si 0.68 0.30 2.69; Si -2.00 1.00 -1.74; Si 0.97 2.38 -1.54; Si 0.68 -2.51 1.49; Si 2.89 -0.92 0.82; N 0.68 -2.24 -2.17; Si 3.03 1.12 -1.01"}, "highest_top": {"distance_from_the_lowest_site_Å": 8.9, "film's_bonds_changed_since_then": {"broken": {"Si–Si": 2}, "made": {"Si–N": 3, "Si–O": 2}}, "neighbours_Å": "O 2.15, O 2.18, N 2.42, O 2.76, Si 2.90, N 2.96", "guest's_Bader_charge_e": 1.52, "cell's_moment_μB": 0.0, "guest's_Hirshfeld_moment_μB": 0.07, "highest_filled_level": {"over_the_film's_valence_edge_eV": 2.25, "share_on_the_guest": 0.61}, "lowest_empty_level": {"over_the_film's_valence_edge_eV": 3.6, "share_on_the_guest": 0.35}, "film's_strain_energy_eV": 5.8, "atoms_within_3.6_Å_of_the_guest_xyz": "O 0.05 2.13 0.31; O 0.74 -1.82 -0.95; N -1.32 0.13 -2.02; O 0.47 1.81 -2.02; Si 1.18 -0.76 2.54; Si 1.31 2.54 -0.77; N -0.31 0.55 2.89; Si 1.74 -2.49 0.37; Si -1.19 1.85 -2.20; N -1.91 -2.34 -1.03; Si -2.69 -0.82 -1.51; Si -0.38 -2.67 -1.93; N 2.34 0.57 2.49; Si -1.19 3.28 0.40; O 2.60 2.42 0.20"}, "hops": [{"top_eV": 3.71, "neighbours_at_the_top_Å": "O 1.96, N 2.10, Si 2.37, N 2.38, N 2.42, N 3.04", "next_site_eV": 0.99, "neighbours_there_Å": "O 1.96, N 2.09, N 2.11, Si 2.60, N 2.73", "guest_moves_Å": 2.1, "film's_largest_move_Å": 1.5, "lesser_sites_passed": 4}, {"top_eV": 2.64, "top_is": "the highest point of a pull or a band, as no saddle converged", "neighbours_at_the_top_Å": "O 1.95, N 1.96, N 2.27, N 2.57, Si 2.66", "next_site_eV": 1.91, "neighbours_there_Å": "O 1.93, N 2.09, N 2.42, N 2.50, O 2.67, Si 2.69", "guest_moves_Å": 0.7, "film's_largest_move_Å": 1.3}, {"top_eV": 3.81, "neighbours_at_the_top_Å": "O 1.91, Si 2.38, O 2.41, N 2.49, N 2.50", "next_site_eV": 3.0, "neighbours_there_Å": "O 2.00, O 2.25, Si 2.56, Si 2.64, N 2.68, N 2.82, N 2.88, O 3.00, N 3.06", "guest_moves_Å": 2.6, "film's_largest_move_Å": 0.9}, {"top_eV": 4.26, "neighbours_at_the_top_Å": "O 1.85, O 2.18, O 2.23, O 2.87, N 2.96", "next_site_eV": 3.73, "neighbours_there_Å": "O 1.88, O 2.12, O 2.15, O 2.51, N 3.05", "guest_moves_Å": 2.2, "film's_largest_move_Å": 0.9, "lesser_sites_passed": 2}, {"top_eV": 3.9, "neighbours_at_the_top_Å": "O 1.98, O 2.08, O 2.17, N 2.62, Si 2.73, O 2.85", "next_site_eV": 2.97, "neighbours_there_Å": "O 1.91, O 2.14, Si 2.46, N 2.52, Si 2.53", "guest_moves_Å": 0.7, "film's_largest_move_Å": 1.3}, {"top_eV": 4.47, "neighbours_at_the_top_Å": "O 2.15, O 2.18, N 2.42, O 2.76, Si 2.90, N 2.96", "next_site_eV": 3.92, "neighbours_there_Å": "N 2.09, Si 2.50, N 2.51, O 2.69, N 2.75, N 3.04", "guest_moves_Å": 5.5, "film's_largest_move_Å": 1.1, "lesser_sites_passed": 3}], "film's_bonds_changed_at_the_end": {"broken": {"Si–N": 1, "Si–Si": 2}, "made": {"Si–N": 3, "Si–O": 2}}, "lasting_change_in_the_film_eV": 0.0}}, "cell 2": {"search": "10 paths that a learned potential proposed, 493 pulls (208 of them drawing together atoms of the film that had lost a bond) and 15 bands met 226 sites and 50 converged saddles, in 21,176 force calls, of which the last 7,529 gained little or nothing.", "barrier_eV": {"r²SCAN": 6.95, "r²SCAN+rVV10": 6.93, "PBEsol": 5.99, "HSE06": 6.83, "DD-PBE0": 6.97}, "r²SCAN": {"lowest_site": {"film's_bonds_changed": {"broken": {"Si–N": 8, "Si–O": 1}, "made": {"Si–N": 4, "Si–Si": 2}}, "neighbours_Å": "N 2.02, N 2.04, N 2.13, N 2.15, O 3.01", "cell's_moment_μB": 0, "lowest_empty_level": {"over_the_film's_valence_edge_eV": 3.0, "share_on_the_guest": 0.36}, "film's_strain_energy_eV": 8.89, "atoms_within_3.6_Å_of_the_guest_xyz": "N 0.79 -1.42 -1.21; N -0.72 0.95 -1.66; N -1.22 -1.64 0.59; N 1.51 1.35 0.70; Si -0.25 -2.60 -0.50; Si -1.89 2.06 -1.06; O -2.06 1.01 1.94; Si 3.09 0.66 0.36; N 3.12 -0.96 -0.23; Si 2.43 -1.43 -1.67; Si 0.18 1.43 -3.12; O 0.27 0.73 3.37"}, "highest_top": {"distance_from_the_lowest_site_Å": 6.0, "film's_bonds_changed_since_then": {"broken": {"Si–N": 5, "Si–Si": 1}, "made": {"Si–N": 8, "Si–O": 1}}, "neighbours_Å": "N 2.07, N 2.31, N 2.40, N 2.47, Si 2.52, O 2.62, O 2.91", "guest's_Bader_charge_e": 1.83, "cell's_moment_μB": 0, "lowest_empty_level": {"over_the_film's_valence_edge_eV": 3.44, "share_on_the_guest": 0.45}, "film's_strain_energy_eV": 5.38, "atoms_within_3.6_Å_of_the_guest_xyz": "N -0.75 -0.72 1.79; N -1.63 -1.50 -0.65; N 2.07 -1.19 0.18; N -2.15 1.15 -0.39; Si -1.59 1.42 1.34; O 2.20 1.41 -0.12; Si -1.44 -2.23 1.17; O 1.94 -0.03 -2.16; Si 2.79 0.04 -0.82; Si -0.76 -1.83 -2.29; Si -2.90 -0.30 -0.98; Si 1.32 -2.86 -0.23; N 0.16 -3.02 0.96; Si 0.25 -0.60 3.20; Si -1.70 2.85 -0.74; N 0.54 -2.88 -1.76; N 1.93 -0.35 2.90; Si 2.90 -1.11 1.79"}, "hops": [{"top_eV": 6.76, "top_is": "the highest point of a pull or a band, as no saddle converged", "neighbours_at_the_top_Å": "N 2.02, N 2.06, N 2.14, Si 2.50, N 2.78, N 3.01", "next_site_eV": 1.45, "neighbours_there_Å": "N 2.14, N 2.19, N 2.24, O 2.40, N 2.71", "guest_moves_Å": 0.8, "film's_largest_move_Å": 4.1, "lesser_sites_passed": 6}, {"top_eV": 6.25, "top_is": "the highest point of a pull or a band, as no saddle converged", "neighbours_at_the_top_Å": "N 1.93, O 1.96, N 2.03, O 2.47, N 2.71, O 2.78", "next_site_eV": 3.58, "neighbours_there_Å": "N 1.99, O 2.07, O 2.23, N 2.42, Si 2.45, O 2.62, O 2.75, N 2.80", "guest_moves_Å": 2.5, "film's_largest_move_Å": 2.8, "lesser_sites_passed": 5}, {"top_eV": 5.96, "neighbours_at_the_top_Å": "O 1.91, O 1.97, Si 2.50, N 2.80, N 2.96, N 3.01", "next_site_eV": 2.54, "neighbours_there_Å": "O 1.89, N 2.09, O 2.13, Si 2.69, N 2.77", "guest_moves_Å": 2.1, "film's_largest_move_Å": 2.4, "lesser_sites_passed": 1}, {"top_eV": 6.95, "neighbours_at_the_top_Å": "N 2.07, N 2.31, N 2.40, N 2.47, Si 2.52, O 2.62, O 2.91", "next_site_eV": 4.77, "neighbours_there_Å": "N 2.04, N 2.04, N 2.08, N 2.52, Si 2.66, N 2.83", "guest_moves_Å": 4.7, "film's_largest_move_Å": 1.4, "lesser_sites_passed": 8}, {"top_eV": 6.43, "neighbours_at_the_top_Å": "N 2.01, N 2.06, N 2.09, Si 2.40, N 2.85, N 2.94", "next_site_eV": 4.46, "neighbours_there_Å": "N 2.10, N 2.12, N 2.16, N 2.29, O 2.49, N 3.05", "guest_moves_Å": 1.8, "film's_largest_move_Å": 3.8, "lesser_sites_passed": 1}, {"top_eV": 6.88, "neighbours_at_the_top_Å": "N 2.08, O 2.23, O 2.39, Si 2.76, O 2.78, N 2.84, N 3.04", "next_site_eV": 5.74, "neighbours_there_Å": "N 2.02, O 2.25, O 2.35, Si 2.53, Si 2.73, O 2.86, N 2.89", "guest_moves_Å": 2.9, "film's_largest_move_Å": 2.9, "lesser_sites_passed": 3}], "film's_bonds_changed_at_the_end": {"broken": {"Si–N": 5, "Si–O": 1, "Si–Si": 1}, "made": {"Si–N": 8, "Si–O": 2}}, "lasting_change_in_the_film_eV": -7.74}}, "cell 3": {"search": "7 paths that a learned potential proposed, 841 pulls (328 of them drawing together atoms of the film that had lost a bond) and 24 bands met 311 sites and 67 converged saddles, in 29,198 force calls, of which the last 7,631 gained little or nothing.", "barrier_eV": {"r²SCAN": 5.2, "r²SCAN+rVV10": 5.08, "PBEsol": 4.6, "HSE06": 5.38, "DD-PBE0": 5.58}, "r²SCAN": {"lowest_site": {"film's_bonds_changed": {"broken": {"Si–N": 9, "Si–O": 4}, "made": {"Si–N": 6, "Si–O": 4, "Si–Si": 2}}, "neighbours_Å": "N 2.02, N 2.05, N 2.07, N 2.17, Si 3.05", "guest's_Bader_charge_e": 2.42, "cell's_moment_μB": 0, "lowest_empty_level": {"over_the_film's_valence_edge_eV": 2.46, "share_on_the_guest": 0.5}, "film's_strain_energy_eV": 9.19, "atoms_within_3.6_Å_of_the_guest_xyz": "N -0.54 1.93 0.24; N -0.04 -0.56 1.98; N 1.82 0.05 -0.98; N -1.02 -0.99 -1.64; Si -2.70 -0.86 -1.02; O -1.46 1.54 -2.14; Si -2.71 -0.48 1.33; Si -1.71 2.50 -0.87; Si -0.63 0.66 3.05; Si -0.52 -2.22 2.24; Si -1.11 0.22 -2.99; Si 3.20 -0.53 -0.09; Si 1.84 0.74 -2.58; Si 0.20 3.02 1.34; O 0.52 -3.12 1.32; N -2.15 -2.18 1.57; N -2.29 0.69 2.54; N 2.89 -1.72 1.12"}, "highest_top": {"distance_from_the_lowest_site_Å": 8.5, "film's_bonds_changed_since_then": {"broken": {"Si–N": 3, "Si–Si": 1}, "made": {"Si–N": 5}}, "neighbours_Å": "N 2.10, N 2.27, N 2.45, N 2.51, Si 2.71, N 2.86", "guest's_Bader_charge_e": 2.19, "cell's_moment_μB": 0, "lowest_empty_level": {"over_the_film's_valence_edge_eV": 1.63, "share_on_the_guest": 0.63}, "film's_strain_energy_eV": 8.47, "atoms_within_3.6_Å_of_the_guest_xyz": "N -0.64 1.22 1.58; N 1.26 -0.49 -1.83; N 1.07 2.04 -0.84; N -2.40 0.62 -0.40; Si 1.44 -2.12 0.86; N 0.82 -1.31 2.40; Si -2.31 1.17 1.31; Si 0.89 1.10 -2.58; N 2.91 -0.94 0.43; N -0.83 1.34 -2.70; Si 2.97 -0.54 -1.24; Si -2.04 1.94 -1.64; Si 0.70 -1.83 -2.91; O 2.81 1.70 1.27; Si 0.18 3.53 -0.24; Si 2.77 2.18 -0.32; Si -0.01 2.46 2.62"}, "hops": [{"top_eV": 4.8, "top_is": "the highest point of a pull or a band, as no saddle converged", "neighbours_at_the_top_Å": "N 2.02, N 2.02, N 2.17, O 2.19, N 2.24, O 2.69", "next_site_eV": 3.34, "neighbours_there_Å": "N 2.00, O 2.07, N 2.08, O 2.23, O 2.25, N 2.50, N 2.79", "guest_moves_Å": 2.4, "film's_largest_move_Å": 2.4}, {"top_eV": 4.88, "neighbours_at_the_top_Å": "N 1.95, N 2.01, O 2.06, O 2.22, N 2.75, O 2.78, N 3.01", "next_site_eV": 2.66, "neighbours_there_Å": "N 2.01, O 2.05, N 2.08, N 2.12, O 2.44, O 2.58, Si 3.37", "guest_moves_Å": 1.8, "film's_largest_move_Å": 1.2}, {"top_eV": 3.79, "neighbours_at_the_top_Å": "O 1.94, O 1.98, N 2.28, N 2.50, N 2.60, O 2.81, N 2.83", "next_site_eV": 2.21, "neighbours_there_Å": "O 1.95, O 2.20, N 2.24, O 2.35, N 2.43, Si 2.49, N 2.50", "guest_moves_Å": 2.8, "film's_largest_move_Å": 1.3, "lesser_sites_passed": 1}, {"top_eV": 4.83, "neighbours_at_the_top_Å": "N 1.98, N 2.06, O 2.26, N 2.47, Si 2.64, N 2.90, O 2.96", "next_site_eV": 2.2, "neighbours_there_Å": "N 2.10, N 2.13, N 2.22, N 2.39, Si 2.54, N 2.68, O 2.85", "guest_moves_Å": 3.4, "film's_largest_move_Å": 1.3, "lesser_sites_passed": 3}, {"top_eV": 5.2, "neighbours_at_the_top_Å": "N 2.10, N 2.27, N 2.45, N 2.51, Si 2.71, N 2.86", "next_site_eV": 0.33, "neighbours_there_Å": "N 2.03, N 2.18, N 2.19, N 2.40, N 2.54, Si 2.80", "guest_moves_Å": 1.8, "film's_largest_move_Å": 2.4, "lesser_sites_passed": 5}, {"top_eV": 2.17, "neighbours_at_the_top_Å": "N 1.99, N 2.01, N 2.08, N 2.78, Si 2.89", "next_site_eV": 2.05, "neighbours_there_Å": "N 2.10, N 2.11, N 2.17, N 2.36, N 2.37, O 2.46, Si 2.50, N 2.81", "guest_moves_Å": 2.4, "film's_largest_move_Å": 1.1, "lesser_sites_passed": 3}], "film's_bonds_changed_at_the_end": {"broken": {"Si–N": 5, "Si–O": 3, "Si–Si": 2}, "made": {"Si–N": 5, "Si–O": 3, "Si–Si": 1}}, "lasting_change_in_the_film_eV": -1.88}}}, "doubts": ["Some of these results are doubtful; see the notes after them."], "notes_on_the_results": {"doubts": ["At the lowest site in cell 2, the guest binds to or undoes a flaw of the cell's own (O with 3 bonds, Si with 5 bonds), which may hold some of the charge, and may be rarer in a real film.", "In the single step over the highest top in cell 2, one of the film's atoms moves 1.3 Å, and the guest only 0.4 Å. That may be what frees the guest, or a lower chain may avoid it.", "At the lowest site in cell 3, the guest binds to or undoes a flaw of the cell's own (N with 2 bonds, N with 4 bonds), which may hold some of the charge, and may be rarer in a real film."]}, "run_times": ["further relaxations at one charge, in r²SCAN at the searches' cutoff, in our DFT code, 3 runs (111 atoms): 79 to 89 s each on one H100.", "a stretch of the search for hops, in r²SCAN at the searches' cutoff, in our DFT code, 6 runs (111 atoms): 405 to 2,681 s each on one H100.", "searches for saddles and their ends with a learned potential, and not DFT, 6 runs (111 atoms): 276 to 734 s each on one shared H100.", "saddles from proposed paths, in r²SCAN at the searches' cutoff, in our DFT code, 3 runs (111 atoms): 211 to 271 s each on one H100.", "single points in r²SCAN, with the search for lower states, in our DFT code, 11 runs (110 to 111 atoms): 39 to 1,116 s each on 8 vCPUs (AMD EPYC 9755).", "single points in r²SCAN, then r²SCAN+rVV10, then PBEsol, with the search for lower states, in our DFT code, 7 runs (111 atoms): 155 to 421 s each on 8 vCPUs (AMD EPYC 9755).", "single points in HSE06, then DD-PBE0, with the search for lower states, in our DFT code, 7 runs (111 atoms): 29 to 55 s each on one H100.", "relaxations of the film with the guest taken out, in r²SCAN at the searches' cutoff, in our DFT code, 3 runs (110 atoms): 241 to 306 s each on 4 vCPUs (AMD EPYC 9755).", "bands that could complete a lower chain, in r²SCAN at the searches' cutoff, in our DFT code (111 atoms): 61 s on one H100."]}